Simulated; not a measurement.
{"formula": "Sr8IrAu2", "space_group": "C2/m", "property": "Mössbauer parameters", "of": {"nucleus": "197Au"}, "method": {"name": "r²SCAN+rVV10", "program": "dft", "known_error": "Those of linear gold(I) were 11 to 38% too small, and those of square-planar gold(III) up to 1.9 mm/s off, most of all where the measured one is near zero."}, "notes": ["Spin–orbit coupling is left out, which can move the gradients at and beside Ir and Au. In our tests it moved some heavy elements' by next to nothing, and Bi's in Bi₂Se₃ by over half.", "The line was fitted to shifts from −1.47 to +2.45 mm/s, so one outside that range may be further off."], "structure": {"cell": {"a": 14.3, "b": 8.743, "c": 7.436, "beta": 91.19}, "sites": [["Sr", "4i", 0.1207, 0, 0.3189], ["Sr", "4i", 0.3716, 0, 0.659], ["Sr", "8j", 0.1181, 0.2401, 0.8398], ["Ir", "2a", 0, 0, 0], ["Au", "4i", 0.2566, 0, 0.9989]], "relaxed_in": "r²SCAN+rVV10", "starting_structure": "a calculated one from the Alexandria database"}, "values": {"sites": {"Au": {"isomer_shift_mm_per_s": null, "quadrupole_splitting_mm_per_s": -0.46, "Vzz_1e21_V_per_m2": -4.29, "asymmetry": 0.26, "Vzz_axis": "at 86° to its shortest bond (to Sr)"}}}, "ground_state": {"method": "r²SCAN+rVV10", "program": "dft", "energy_above_hull_meV_per_atom": 68, "magnetic_order": "none", "kind_of_order_is_decided_in_this_method": false}, "notes_on_the_results": {"notes": ["The parameters are for atoms at rest. Velocities are for the γ ray of 77.3 keV. The splitting has the sign of eQVzz, for the ground level's tabulated quadrupole moment Q of +547 mb (Stone, IAEA, INDC(NDS)-0833, 2021).", "At Au the isomer shift comes out as +8.49 mm/s.", "By Löwdin's projections in the DFT code, Au's d orbitals hold 9.69 electrons, and dxy + dx²−y² − (dxz + dyz)/2 − dz² is 0.00, with z along the axis of Vzz. These counts move charge from anions to cations, so they compare only between sites with like neighbours, and to about 0.03 electron. A positive imbalance makes Vzz more positive, but uneven p orbitals, which aren't counted, often outweigh it.", "The isomer shift is against a source in Pt, from the density at the nucleus by a straight line that is fitted to the measured shifts of 12 sites. It misses those by nearly a fifth of their range, so the shift isn't given as a value."]}, "run_times": {"this_property": ["r²SCAN+rVV10 single point with electric field gradients (11 atoms, 448 k-points): 2.8 min on 4 vCPUs (Intel Xeon).", "r²SCAN+rVV10 single point with electric field gradients on a coarser k-mesh as a check (11 atoms, 192 k-points): 41 s on 4 vCPUs (Intel Xeon).", "r²SCAN+rVV10 single point (11 atoms, 192 k-points): 38 s on 16 vCPUs (AMD EPYC).", "Together these used 24 vCPU-minutes."]}}